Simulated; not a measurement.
{"material": "amorphous Ge₅Te₈₁Se₁₄", "family": "infrared chalcogenide glasses", "design": {"base": "Te", "second": "Se", "second_percent": 14, "third": "Ge", "third_percent": 5, "fourth": null, "fourth_percent": 0}, "nominal_atomic_percent": {"Ge": 5.0, "Se": 14.0, "Te": 81.0}, "method": "One cell of this glass. A learned potential (a NEP) made a melt of about 100 atoms at 1400 K. The DFT code then cooled it on r²SCAN+rVV10's own forces, from 1200 to 300 K at 14 K/ps under 0.3 GPa, at Γ, with large-core PAW datasets, a cutoff of 300 eV, a smearing of 0.15 eV, steps of 10 fs and a loose convergence of the electrons. It then relaxed the atoms and the volume at 0 K, with its usual datasets. One cell's values scatter about the glass's. The load was chosen to bring six trial glasses near their measured densities when a learned potential cooled them. So fast a quench leaves more disorder than a real glass has, and the composition may really crystallise or unmix. The DFT code calculated the cells in r²SCAN+rVV10 at Γ, without spin. A cell counts as relaxed if no force is over 0.15 eV/Å. A learned potential proposes how the ions follow a strain or a field, and directions in which it slides are pinned. That can leave one cell's modulus a fifth too high. The moduli are Voigt's averages, an upper bound. Neighbours are counted within 0.4 Å of the sum of their covalent radii but not across four-membered rings, and their means are over the atoms. The mean bond length averages each kind of bond's median. The formation energy is from the elements' crystals, in the same build and at the same cutoff but on their own k-meshes, with no correction. The electrons' responses are plain r²SCAN's. ε∞ and the Born charges are by perturbation theory, on a shifted 2×2×2 mesh. The spectrum is the DFT code's, of independent electrons on a 2×2×2 mesh, with the empty bands raised by HSE06's shift. Tauc's line is fitted where α is 100,000 to 400,000 per cm. The index is at 1550 nm, from that spectrum alone. The index leaves out the defects' absorption, below the Tauc gap or under 0.25 eV in r²SCAN. From that cut up to the foot of the range of Tauc's fit, or to 0.2 eV above the cut if that is higher, ε₂ is capped by a curve of Tauc's form, (1 − cut/E)², which is scaled to meet the spectrum there, so that ε₂ falls to zero with no step. That shape is a choice. The cut, and the share of ε₂ that the cap keeps, are the whole glass's. A nearly gapless cell's index can be a fifth from the others'. In plain r²SCAN this cell's gap is 0.76 eV at Γ, but 0.61 eV on the spectrum's mesh, so a gap at Γ overstates its band gap.", "check_against_measurements": "None of these values has been checked against measurements.", "atoms_in_the_cell": {"Ge": 5, "Se": 14, "Te": 81}, "density_g_per_cm3": 5.407, "youngs_modulus_gpa": null, "mean_coordination": 2.3, "mean_bond_length_angstrom": 2.738, "formation_energy_ev_per_atom": 0.082, "static_dielectric_constant": 28.291, "refractive_index": 4.261, "tauc_gap_ev": 0.745, "bulk_modulus_gpa": null, "shear_modulus_gpa": null, "electronic_dielectric_constant": 15.608, "hse06_gap_between_levels_at_gamma_ev": 1.085, "failures": [], "structure_relaxed_by_dft": {"cubic_cell_side_angstrom": 15.362, "positions_angstrom": {"Ge": [[14.4, 8.874, 0.173], [9.373, 7.09, 9.754], [10.63, 7.89, 3.87], [6.084, 1.858, 5.478], [0.938, 0.848, 0.111]], "Se": [[6.071, 2.514, 7.809], [15.054, 6.546, 15.214], [9.245, 8.361, 2.007], [11.453, 9.989, 4.763], [8.668, 8.952, 8.37], [14.489, 9.168, 2.561], [12.703, 14.633, 1.336], [1.034, 13.974, 14.7], [6.924, 3.487, 0.763], [0.666, 10.3, 14.635], [7.002, 7.59, 4.946], [9.764, 7.728, 12.012], [0.508, 3.904, 10.404], [2.93, 2.201, 15.218]], "Te": [[10.279, 2.799, 10.923], [5.159, 5.046, 12.596], [10.701, 14.973, 9.862], [11.182, 4.2, 3.148], [11.14, 3.051, 15.179], [9.304, 6.705, 5.832], [7.379, 5.399, 9.892], [7.458, 7.659, 13.071], [4.941, 0.829, 14.258], [10.543, 10.441, 1.052], [7.106, 10.964, 0.16], [12.662, 2.207, 4.241], [8.727, 12.405, 3.19], [8.074, 10.656, 10.244], [7.172, 4.926, 2.902], [7.616, 1.994, 11.193], [4.182, 2.515, 11.472], [1.438, 7.537, 2.282], [6.244, 14.626, 5.413], [12.0, 8.449, 7.414], [14.463, 2.589, 14.632], [12.007, 9.04, 14.481], [0.993, 13.119, 1.8], [11.856, 11.092, 11.514], [12.764, 6.515, 3.204], [11.019, 13.53, 15.075], [9.146, 10.866, 5.441], [11.61, 1.566, 6.812], [3.192, 9.319, 7.179], [1.233, 1.122, 8.246], [14.531, 7.957, 6.429], [2.857, 5.619, 9.192], [8.361, 12.084, 13.336], [1.624, 2.772, 12.525], [11.36, 1.321, 12.943], [3.518, 5.58, 1.133], [13.474, 6.146, 13.151], [5.153, 5.823, 5.605], [5.72, 0.371, 1.57], [8.907, 14.803, 6.378], [8.615, 14.892, 0.844], [13.181, 14.333, 6.124], [14.454, 14.669, 8.648], [0.442, 0.922, 2.632], [11.913, 6.45, 9.46], [5.244, 9.163, 2.773], [8.139, 4.058, 7.464], [1.332, 11.067, 4.312], [2.934, 6.068, 13.762], [4.412, 14.322, 10.734], [3.907, 11.678, 9.843], [4.914, 7.229, 8.103], [4.611, 12.079, 14.976], [10.358, 14.55, 4.014], [13.548, 2.523, 8.575], [5.879, 9.432, 11.42], [0.6, 8.886, 8.621], [3.716, 15.185, 8.09], [15.305, 3.681, 1.697], [14.39, 11.617, 5.813], [5.282, 10.851, 5.633], [2.269, 10.697, 11.915], [8.288, 2.765, 4.485], [3.017, 3.881, 6.909], [3.9, 2.557, 4.208], [7.838, 14.776, 10.097], [0.624, 4.221, 5.39], [13.664, 12.341, 2.029], [4.338, 13.361, 2.052], [5.862, 7.097, 0.991], [14.105, 5.002, 7.243], [3.166, 15.115, 4.86], [2.883, 9.692, 1.101], [8.791, 4.37, 14.623], [0.637, 12.941, 11.378], [11.014, 12.309, 9.125], [15.304, 11.833, 8.529], [15.355, 6.333, 11.194], [13.558, 12.843, 12.725], [7.89, 14.843, 13.528], [3.017, 12.458, 6.105]]}}, "notes_on_the_results": {"why_null": "Values of youngs_modulus_gpa, bulk_modulus_gpa and shear_modulus_gpa that aren't known to be sound are left out."}, "run_times": ["melt and quench on a learned NEP in LAMMPS, and an anneal on PET-MAD-S 1.6, of which only 4 hot melts are used here, 6 runs (100 atoms): 597 to 1,210 s each on 4 vCPUs (AMD EPYC, Intel Xeon).", "r²SCAN+rVV10 dynamics in the DFT code, for one of a quench's four stages, 16 runs (100 atoms): 183 to 304 s each on one H100.", "r²SCAN+rVV10 relaxation, 4 runs (100 atoms): 405 to 660 s each on 8 vCPUs (AMD EPYC, Intel Xeon).", "r²SCAN optical spectrum and HSE06 levels in the DFT code, 4 runs (100 atoms): 126 to 462 s each on 16 vCPUs (AMD EPYC, Intel Xeon).", "r²SCAN+rVV10 elastic constants in the DFT code, with the ions' moves proposed by the learned potential PET-MAD-S 1.6, 4 runs (100 atoms): 239 to 343 s each on 16 vCPUs (AMD EPYC).", "r²SCAN response to a field in the DFT code, 3 runs (100 atoms): 27 to 37 s each on one H100.", "r²SCAN+rVV10 force constants in the DFT code, along moves proposed by the learned potential PET-MAD-S 1.6, 3 runs (100 atoms): 155 to 374 s each on 16 vCPUs (AMD EPYC, Intel Xeon)."]}